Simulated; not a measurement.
{"formula": "Mg4Se3S", "space_group": "Pm-3m", "property": "orbital make-up of the electronic states", "method": {"name": "r²SCAN, with Löwdin's projections of the states", "program": "our DFT code", "known_error": "In our tests on 61 crystals, our DFT code and VASP agreed within 0.05 eV on a centre and 1 point on a share nine times in ten, but another choice of orbitals often changes a share by 10 to 60% of itself, and typically moves a centre by 0.1 eV, or by 0.3 for an early metal's d and 0.7 for a metal's p."}, "notes": ["Our DFT code projects the states on free atoms' orbitals, made orthogonal by Löwdin's method, and our own script averages over energy, so counts and shares are approximate.", "A shell's centre is the mean energy of the middle 80% of its filled states, over all its element's atoms, and its marks are the means around their 10% and 90% points. Its count includes its share of the bonds, so a formally empty shell has one too.", "Energies are from the valence-band top, and states are counted down to −17 eV. A shell may have gaps between its marks, so its centre is a mean and needn't be a level. Weight in a distant band can pull a mark far out, and the centre too.", "The shares of the highest filled and the lowest empty state are means over any states that are degenerate with them. Those within 0.3 eV can differ, since a flatter band nearby can outweigh that state.", "These states are calculated without spin–orbit coupling, which would split Se 4p.", "The remaining notes are on the crystal's structure and ground state.", "The gap in r²SCAN is typically 20 to 30% too narrow, by our tests."], "caution": "Some of these results are doubtful; see the notes after them.", "structure": {"cell": {"a": 5.41}, "sites": [["Mg", "1a", 0, 0, 0], ["Mg", "3c", 0, 0.5, 0.5], ["Se", "3d", 0.5, 0, 0], ["S", "1b", 0.5, 0.5, 0.5]], "relaxed_in": "r²SCAN", "starting_structure": "a calculated one from the Alexandria database"}, "values": {"filled_shells": {"Se 4p": {"electrons_per_atom": 5.4, "centre_eV": -2.11, "lower_mark_eV": -4.1, "upper_mark_eV": -0.6}, "S 3p": {"electrons_per_atom": 5.4, "centre_eV": -1.98, "lower_mark_eV": -4.0, "upper_mark_eV": -0.6}}, "shares_within_0.3_eV_of_the_valence_band_top_percent": {"Se 4p": 75, "S 3p": 24, "the rest": 2}, "shares_within_0.3_eV_of_the_conduction_band_bottom_percent": {"Se 4p": 2, "the rest": 98}, "shares_of_the_highest_filled_state_percent": {"Se 4p": 75, "S 3p": 23, "the rest": 1}, "shares_of_the_lowest_empty_state_percent": {"the rest": 100}}, "ground_state": {"method": "r²SCAN", "program": "our DFT code", "energy_above_hull_meV_per_atom": 24, "magnetic_order": "none"}, "notes_on_the_results": {"notes": ["The rest of the states lies in shells that aren't named, such as most elements' outer s, or in no orbital, as between the atoms. At the conduction-band bottom it is so large that the named shells are a poor description. Most metals' empty p shells aren't projected on, so their neighbours' counts and shares take in part of that weight.", "The remaining notes are on the crystal's structure and ground state.", "Another structure of this formula, one from Alexandria in space group Pmn2_1, lies 16 meV per atom below the crystal."]}, "run_times": {"this_property": ["Our DFT code, r²SCAN single point with density of states (8 atoms, 5×5×5 k-mesh, 10×10×10 k-mesh for the density of states): 10 s on 4 vCPUs (AMD EPYC)."]}}